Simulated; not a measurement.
{"material": "amorphous Si₅₈Ta₂₈Al₁₄ oxynitride with 22% N", "family": "silicate, aluminate and oxynitride glasses", "design": {"Al": 14, "Mg": 0, "Sr": 0, "La": 0, "Y": 0, "Sc": 0, "Ta": 28, "Ti": 0, "nitrogen": 22}, "nominal_atomic_percent": {"Si": 20.25, "Ta": 9.77, "Al": 4.89, "O": 50.77, "N": 14.32}, "method": "A learned potential (a NEP fitted to r²SCAN) cooled 16 melts of about 400 atoms from 3818 K at 7 K/ps in LAMMPS. Anions were kept from pairing in the melts, and any percentage of N in the name is of the anions. The densities and neighbours are the potential's, at 300 K, over the 16 that stayed amorphous. The mean coordination counts the anions around a cation, which lie within 2.4 Å of Al, 2.1 Å of Si and 2.6 Å of Ta, or 0.1 Å more for nitrogen. The neighbours are counted in the same way. The rest are means over small cells, which the potential quenched faster. r²SCAN in the DFT code relaxed the atoms without spin, in a cell whose volume the potential had set, and HSE06 was run on the result. A gap lies between a cell's highest filled and lowest empty levels at Γ, so tail and defect states count. The formation energy is from the elements' crystals and O₂ and N₂ molecules, with no correction. The quench is many orders of magnitude faster than any real melt's, and the glass has no hydrogen or pores, so a deposited film may be denser or lighter. This composition may crystallise, unmix or lose nitrogen when it is really melted.", "check_against_measurements": {"summary": "This method's density was compared with 56 measurements on bulk silicate, aluminate and oxynitride glasses, of which 23 were new after the potential's last refit. It was 4% low on average and 11% low at worst, in the only glass with Ta, and a change between two glasses was off by 3.7% (root mean square). Only one glass had Ti, and every one with nitrogen also had Mg, Sr, Sc, Y or La. The number density is the same quantity over the known mean mass, so it has the same errors. No deposited film was compared, and nor was any gap, formation energy or coordination number.", "properties": {"density": {"bar": "met", "least_change_taken_as_resolved": "8%"}, "number density": {"bar": "met", "least_change_taken_as_resolved": "8%"}}}, "density_g_per_cm3": {"mean": 4.048, "standard_error": 0.015}, "atoms_per_nm3": {"mean": 69.998, "standard_error": 0.271}, "mean_coordination": {"mean": 4.293, "standard_error": 0.011}, "formation_energy_ev_per_atom": {"mean": -2.446, "standard_error": 0.013}, "r2scan_gap_ev": {"mean": 2.84, "standard_error": 0.19}, "hse06_gap_ev": {"mean": 3.797, "standard_error": 0.192}, "each_glass_density_g_per_cm3": [4.013, 4.111, 4.086, 4.091, 4.105, 4.033, 3.907, 4.111, 4.005, 4.087, 4.072, 4.018, 3.961, 4.113, 3.987, 4.06], "neighbours": {"Al": {"O": {"number": 3.24, "distance_angstrom": 1.793}, "N": {"number": 0.895, "distance_angstrom": 1.894}}, "Si": {"O": {"number": 2.958, "distance_angstrom": 1.634}, "N": {"number": 1.047, "distance_angstrom": 1.726}}, "Ta": {"O": {"number": 3.34, "distance_angstrom": 1.975}, "N": {"number": 1.629, "distance_angstrom": 2.008}}}, "small_cells": {"asked": 6, "relaxed": 6, "with_hse06": 6, "whose_relaxation_ended_early": 0, "with_crystalline_order": 0}, "run_times": ["a learned potential's quench at 7 K/ps in LAMMPS, 4 melts to a run, 4 runs (398 to 401 atoms): 2,659 to 3,710 s each on 4 vCPUs (AMD EPYC, Intel Xeon).", "a learned potential's quench of 6 small cells in LAMMPS (83 atoms): 205 s on 4 vCPUs (AMD EPYC).", "r²SCAN relaxation, 6 runs (80 to 83 atoms): 44 to 97 s each on 16 vCPUs (Intel Xeon).", "r²SCAN single point, 6 runs (80 to 83 atoms): 6 to 22 s each on 16 vCPUs (Intel Xeon).", "HSE06 single point, 6 runs (80 to 83 atoms): 16 to 48 s each on 16 vCPUs (Intel Xeon)."]}